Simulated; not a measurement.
{"formula": "WO3", "space_group": "P2_1/c", "property": "point defect", "of": {"defect": "S on O's site", "site": ["O", "4e", 0.2238, 0.0355, 0.5055]}, "method": {"name": "HSE06 supercell at one k-point, with the atoms relaxed from where r²SCAN left them after a search in PBEsol, and corrected for its size, with r²SCAN's changes of energy in a larger supercell of 128 atoms", "program": "VASP 6.6.1, with our DFT code for the band gap and the permittivities, and pydefect 0.10.1 for the correction", "known_error": "This sort of defect wasn't checked systematically, but donors' levels deeper than 0.1 eV were 0.3 eV from measured ones on average, and anion vacancies' 0.5 eV; those tests had no larger supercell and no relaxation in the hybrid."}, "notes": ["No charge more positive than +4 was calculated, though it may reach one, so a level may be missing. An electron that might trap itself beside it wasn't sought. Only the nearest neighbours are listed, so longer bonds may be left out. An element's sites are numbered in the order in which the structure lists them.", "In such a compound of W, HSE06's gap may be too wide as well as too narrow, and the levels' depths err with it.", "The remaining notes are on the crystal's structure and ground state.", "The gap in r²SCAN is typically 20 to 30% too narrow, by our tests."], "caution": "Some of these results are doubtful; see the notes after them.", "structure": {"cell": {"a": 7.341, "b": 7.554, "c": 10.603, "beta": 133.12}, "sites": [["W", "4e", 0.0331, 0.0301, 0.2807], ["W", "4e", 0.4688, 0.5255, 0.7168], ["O", "4e", 0.0229, 0.2406, 0.7353], ["O", "4e", 0.2134, 0.0106, 0.9951], ["O", "4e", 0.2238, 0.0355, 0.5055], ["O", "4e", 0.2787, 0.5339, 0.2787], ["O", "4e", 0.2801, 0.5336, 0.7807], ["O", "4e", 0.5026, 0.7405, 0.2206]], "relaxed_in": "r²SCAN", "starting_structure": "a measured one from the Crystallography Open Database"}, "values": {"host_band_gap_eV": 2.9, "stable_charges": [4, 0], "further_charges_may_be_stable": true, "transition_levels": [{"charges": "+4/0", "above_valence_band_eV": 2.44, "below_conduction_band_eV": 0.46}]}, "ground_state": {"method": "r²SCAN", "program": "our DFT code", "energy_above_hull_meV_per_atom": 0, "magnetic_order": "none"}, "notes_on_the_results": {"notes": ["Charges from +4 to −2 were calculated, in a supercell of 64 atoms whose images lie 10.5 Å apart. There, at one mean-value k-point, away from Γ, VASP relaxed 114 defect structures with PBEsol, and then, with r²SCAN, the best at each charge that the defect held. A relaxation stops, often at its first step in the second functional, once it is predicted to gain under 4 meV more in the first or 8 meV in the second, and that gain is counted. One that runs out of steps may have up to 50 meV left. The size correction (after Kumagai and Oba) uses a static permittivity of 11 to over 200 by axis. Each of three sites of O had its own search through the charges. The numbers here are for the site O3, on which the defect costs least in r²SCAN, to within 0.1 eV, in mid-gap. Of the six sites that O has, only three were calculated.", "VASP then relaxed the perfect cell and six of the defect's structures in HSE06, on the same lattice. The perfect cell's atoms moved by up to 0.07 Å, which gained 0.17 eV, and the defect's structures were given the same moves beforehand. The valence-band top is the perfect cell's highest level, moved by r²SCAN's step from its k-point to the true top, and the gap of 2.9 eV is HSE06's by our DFT code. These values leave out spin–orbit coupling, which narrows the ground state's gap by 0.08 eV.", "With r²SCAN, VASP also relaxed the states that are stable or nearly so in a larger supercell, of 128 atoms whose images lie 13.0 Å apart, and corrected them likewise. That changed their energies by +0.45 eV at +4, +0.22 eV at +3, +0.28 eV at +2, +0.20 eV at +1 and +0.05 eV at 0. HSE06 wasn't run in that cell, and its energies at those charges are given the same changes.", "As the Fermi level rises through the gap, the defect's charge goes from +4 to 0. (+4/0) lies 2.44 eV above the valence-band top and 0.46 eV below the conduction-band bottom. It takes more than one electron at once (negative U), and there the charge +3 lies 0.38 eV higher, +2 lies 0.12 eV higher and +1 lies 0.48 eV higher. No negative state was found to be stable in the gap.", "Counting from the valence-band top, the study from r²SCAN's energies, in the same gap, has (+4/0) at 2.33 eV.", "At a charge of 0, it has 2 W at 2.13 to 2.51 Å, where O had 2 W at 1.75 to 2.16 Å, and lies 0.7 Å off the site. At a charge of +4, it has 2 O at 1.59 Å, where O had 1 W at 1.75 Å, and lies 1.7 Å off the site, and one O atom has moved 0.8 Å towards the defect's site.", "At a charge of +2 it can rearrange, but the best such structure that was found misses being stable by 0.12 eV where it comes nearest: it has 1 O at 1.66 Å, where O had 1 W at 1.75 Å, and lies 1.2 Å off the site, and one O atom has moved 0.8 Å towards the defect's site.", "The defect's own relaxation in HSE06 gained 0.07 eV at +4, 0.17 eV at +3, 0.17 eV at +2, 0.04 eV at +1 and 0.03 eV at 0.", "The following capture's numbers are only for information, and aren't settled, since one of its two states isn't counted as stable. At a charge of 0 the defect can capture a hole from the valence-band top, which frees 1.96 eV. The atoms then move, by 4.1 amu^½ Å in mass-weighted distance, and give 1.25 eV to phonons, so the emission peaks at 0.71 eV. Of that relaxation, 0.38 eV is the correction for the cell's size, mostly for the ions' polarisation beyond it. The motion and its forces are only those within the cell. By the forces that set off that motion, the phonons' mean energy is 58 meV, and so the Huang–Rhys factor is 22. That makes the band 0.63 eV wide at half its height in the cold, and 0.71 eV at 300 K. The two states' parabolas cross 0.10 eV up, which is the classical barrier to capture without light. Any error in HSE06's gap passes into these energies. This capture is at the level (+1/0), 1.96 eV above the valence-band top and 0.94 eV below the conduction-band bottom. That isn't among the levels above, since the state at a charge of +1 misses being stable by 0.48 eV where it comes nearest. In that state, with one unpaired electron and 67% of the atoms' spin on one S, it has 2 W at 2.40 to 2.54 Å and 6 O at 2.68 to 2.84 Å, where O had 2 W at 1.75 to 2.16 Å and 4 O at 2.67 to 2.73 Å, and lies 0.8 Å off the site.", "At a charge of +4 at least one starting structure didn't settle, or rearranged the whole cell, and is left out.", "The levels on the other sites are only for information, and are from r²SCAN's energies in the first supercell, counted from HSE06's valence-band top. On O1 it costs 0.10 eV more in mid-gap, and has (+4/0) at 2.42 eV. On O5 it costs 0.67 eV more in mid-gap, and has (+4/0) at 2.31 eV."]}, "run_times": {"this_property": ["Our DFT code, HSE06 single point with band energies (32 atoms, 3×3×3 k-mesh, bands at 6 k-points): 4.5 min on 16 vCPUs (AMD EPYC).", "Our DFT code, r²SCAN single point with band energies (32 atoms, 54 k-points, bands at 4 k-points): 7 s on 16 vCPUs (AMD EPYC).", "Our DFT code, r²SCAN DFPT Γ-point phonons, permittivity and Born charges with their ground state (32 atoms, 36 k-points, 36-point k-mesh for the density and further k-points of its own for the field's response): 10 s on one H100 GPU.", "Our DFT code, r²SCAN DFPT Γ-point phonons with their ground state (32 atoms, 128 k-points): 2.9 min on 16 vCPUs (AMD EPYC).", "pydefect, finite-size charge corrections, 145 runs: 2 to 5 s each on 4 vCPUs, summing to 6.7 min.", "Its runs, timed or not, include those on the perfect crystal, and the semilocal search for the defect's structures."]}}